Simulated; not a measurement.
{"formula": "Mn2AgAu9", "space_group": "P4/mmm", "property": "magnetic ground state among collinear orders", "method": {"name": "r²SCAN", "program": "dft", "known_error": "On metals of V to Ni other than oxides and halides in our tests, it told rightly whether a magnet has a net moment or is an antiferromagnet in 82 of 96, made strong magnets' net moments 14% too large on average, and gave moments to 13 of 22 that have no magnetic order. Its competing phases and elements may have used any of our builds. Put on one zero, their energies agreed within 0.13 meV per atom in nine of ten, but about one magnetic run in fifty ended in another state."}, "notes": ["The moments are spins alone, and a site's is that within a sphere whose radius is about 0.4 of its atom's shortest bond.", "A label such as Au2 counts that element's sites, in the structure's order.", "The values with spin–orbit coupling rest on a further run, with no atom moved and the spins started along c. All the others leave it out.", "Plain r²SCAN's moments in the antiferromagnetic metals that we tested were about right where the measured ones are large, but 1 to 2 μB too high where those are about 2 μB or less. Plain r²SCAN also gives moments, small or large, to many metals that have no magnetic order."], "caution": "Some of these results are doubtful; see the notes after them.", "values": {"magnetic_order": "antiferromagnetic", "kind_of_order_is_decided_in_this_method": true, "net_moment_μB_per_formula_unit": 0.0, "site_moments_μB": {"Mn": [4.38, -4.38], "Au2": [0.05, -0.05, 0.0], "Au4": [0.04, -0.04, 0.0]}, "with_spin_orbit": {"sizes_of_spin_moments_μB": {"Mn": 4.38}}, "without_it_on_the_same_k_points": {"sizes_of_spin_moments_μB": {"Mn": 4.38}}, "list_of_orders": [{"order": "the ground state's order (spins opposed in half of the Mn–Mn pairs at 4.10 Å, none at 4.13 Å and all at 8.17 Å)", "energy_meV_per_magnetic_atom": -51}, {"order": "spins opposed in none of the Mn–Mn pairs at 4.10 Å, all at 4.13 Å and none at 8.17 Å", "energy_meV_per_magnetic_atom": -46}, {"order": "spins opposed in half of the Mn–Mn pairs at 4.10 Å, all at 4.13 Å and all at 8.17 Å", "energy_meV_per_magnetic_atom": -45}, {"order": "spins opposed in none of the Mn–Mn pairs at 4.10 Å, all at 4.13 Å and all at 8.17 Å", "energy_meV_per_magnetic_atom": -44}, {"order": "spins opposed in all of the Mn–Mn pairs at 4.10 Å, none at 4.13 Å and all at 8.17 Å", "energy_meV_per_magnetic_atom": -19.6}, {"order": "parallel spins", "energy_meV_per_magnetic_atom": 0}]}, "structure": {"cell": {"a": 4.102, "c": 12.254}, "sites": [["Mn", "2g", 0, 0, 0.3329], ["Ag", "1a", 0, 0, 0], ["Au", "1c", 0.5, 0.5, 0], ["Au", "2e", 0, 0.5, 0.5], ["Au", "2h", 0.5, 0.5, 0.335], ["Au", "4i", 0, 0.5, 0.1706]], "relaxed_in": "r²SCAN", "starting_structure": "a calculated one from the Alexandria database"}, "ground_state": {"method": "r²SCAN", "program": "dft", "energy_above_hull_meV_per_atom": 26}, "notes_on_the_results": {"notes": ["By their coarse meshes of k-points, the list's energies can be several meV off.", "Spins are opposed in 2/5 of the Mn–Mn pairs at 4.10 Å and in 3/4 at 5.80 Å. The spins form (101) layers 1.3 to 2.6 Å apart, two up and two down.", "This is the lowest state found from 12 collinear starts. The list's distances and energies, per Mn, are from rougher runs with fewer k-points, on the structure relaxed from parallel spins. With the two compared states relaxed and with the full k-points, this state lies 47 meV per Mn below parallel spins. The list leaves out further states, from −43 up.", "In its magnetic order, a distortion strains the crystal by up to 0.4%, which is averaged out in the structure that is given."]}}